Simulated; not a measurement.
{"formula": "Zn2MnO3", "space_group": "Cc", "property": "relaxed structure and formation energy", "method": {"name": "r²SCAN+U (U = 1.7 eV on Mn)", "program": "dft", "known_error": "On oxides and halides with a U in our tests, it missed measured formation enthalpies by 0.03 eV per atom and volumes by 1% on average. Its competing phases and elements may have used one too. Put on one zero, their energies agreed within 0.13 meV per atom in nine of ten, but about one magnetic run in fifty ended in another state."}, "notes": ["A learned potential took the relaxation's first steps, and DFT finished it. No distortion of lower symmetry was looked for, except any that an order of spins or orbitals brings, so the crystal may be unstable against one.", "The hull is built from a list of measured and predicted phases of these elements, in the same method. Most of those were relaxed by a learned potential and then loosely by DFT, which in a few left the potential's cell as it was.", "The energies of the metals with a U, and of O₂, F₂ and Cl₂, each have a shift that is fitted to measured formation enthalpies.", "A label such as Zn1 counts that element's sites, in the structure's order.", "The formation energy is relative to hcp Zn, Mn's fitted energy and O₂'s fitted energy.", "Our list of phases has no other structure of this formula, so none was compared.", "In our tests on oxides of divalent Mn or Ni, the gap in r²SCAN with a U was mostly too narrow, by up to 1.8 eV.", "r²SCAN+U can choose the wrong magnetic order, or give one to a crystal that really has none."], "values": {"formation_energy_eV_per_atom": -1.778, "energy_above_hull_meV_per_atom": 19, "band_gap_eV": 0.84, "gap_is_direct": true, "least_direct_gap_eV": 0.84, "density_g_per_cm3": 5.26, "volume_Å3_per_atom": 12.29, "magnetic_order": "antiferromagnetic", "kind_of_order_is_decided_in_this_method": true, "net_moment_μB_per_formula_unit": 0.0, "dimensions_of_bonding": 3, "is_polar": true, "nearest_neighbours_Å": {"Zn–O": 1.97, "Mn–O": 2.04}, "neighbours": {"Zn1": "4 O (3 at 1.97 and 1 at 1.98 Å) [ZnO₄ tetrahedron]", "Zn2": "4 O (2 at 1.97 and 2 at 1.98 Å) [ZnO₄ tetrahedron]", "Mn": "4 O (2 at 2.04 and 2 at 2.06 Å) [MnO₄ tetrahedron]", "O1": "3 Zn (2 at 1.97 and 1 at 1.98 Å) and 1 Mn at 2.06 Å", "O2": "3 Zn (1 at 1.97 and 2 at 1.98 Å) and 1 Mn at 2.06 Å", "O3": "2 Zn at 1.97 Å and 2 Mn at 2.04 Å"}, "shortest_distances_of_other_pairs_Å": {"Zn–Zn": 3.24, "Mn–Mn": 3.25, "Zn–Mn": 3.25}, "lowest_mixture_of_other_formulas": [{"formula": "ZnO", "space_group": "P6_3mc", "share_of_atoms": 0.667, "formation_energy_eV_per_atom": -1.71, "structure_is_from": "the Materials Project"}, {"formula": "MnO", "space_group": "Fm-3m", "share_of_atoms": 0.333, "formation_energy_eV_per_atom": -1.97, "structure_is_from": "the Materials Project"}], "energy_above_that_mixture_meV_per_atom": 19}, "structure": {"cell": {"a": 5.656, "b": 9.817, "c": 5.626, "beta": 109.21}, "sites": [["Zn", "4a", 0.0001, 0.0839, -0.0004], ["Zn", "4a", 0, 0.247, 0.5], ["Mn", "4a", 0.0005, 0.4172, 0.9979], ["O", "4a", 0.115, 0.0819, 0.371], ["O", "4a", 0.13, 0.2447, 0.8721], ["O", "4a", 0.1317, 0.4099, 0.3817]], "relaxed_in": "r²SCAN+U (U = 1.7 eV on Mn)", "before_relaxation": {"source": "a calculated one from the Alexandria database", "space_group": "Cc", "cell": {"a": 5.746, "b": 9.979, "c": 5.749, "beta": 109.4}, "sites": [["Zn", "4a", 0, 0.0823, 0], ["Zn", "4a", 0.0012, 0.2482, 0.4997], ["Mn", "4a", 0.0016, 0.4137, 0.9992], ["O", "4a", 0.1162, 0.0829, 0.3707], ["O", "4a", 0.13, 0.2429, 0.871], ["O", "4a", 0.1311, 0.4119, 0.3832]]}}, "notes_on_the_results": {"notes": ["Through its 4 O, each Zn shares corners with 7 Zn (Zn–O–Zn 110 to 113°) and 5 Mn. Through its 4 O, Mn shares corners with 10 Zn and 2 Mn (Mn–O–Mn 105°).", "Occupations of the d shells' natural orbitals, out of 1 for each spin, with U = 1.7 eV on Mn: Mn, majority 1.00 × 2, 0.99 × 2, 0.98 and minority 0.09, 0.08 × 2, 0.04 × 2.", "The band gap is direct, at Γ."]}, "run_times": {"relaxation_and_ground_state": ["The learned potential PET-OMat, first guess at the structure, which DFT may not use (12 atoms): 10 s on 4 vCPUs (AMD EPYC).", "r²SCAN+U single point, 6 runs (12 atoms, spin-polarised): from 20 s (4×4×4 k-mesh) to 33 s (150 k-points, light settings) on 4 vCPUs (AMD EPYC), summing to 2.6 min.", "r²SCAN+U single point, 13 runs (spin-polarised): from 11 s (12 atoms, 180 k-points, light settings) to 36 s (12 atoms, 294 k-points) on 16 vCPUs (AMD EPYC), summing to 4.5 min.", "r²SCAN+U search for the lowest filling of the orbitals (12 atoms, 3×3×3 k-mesh, spin-polarised, light settings): 39 s on 4 vCPUs (AMD EPYC).", "r²SCAN+U relaxation, 2 runs (12 atoms, 5×5×5 k-mesh, spin-polarised, 5 steps): 24 to 26 s each on 16 vCPUs (AMD EPYC).", "r²SCAN+U single point with band energies, 2 runs (12 atoms, 294 k-points, spin-polarised): 32 s (bands at 8 k-points) and 61 s (bands at 488 k-points) on 16 vCPUs (AMD EPYC).", "Together these used 2.1 vCPU-hours."]}}